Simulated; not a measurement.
{"formula": "Sr8CuGa2", "space_group": "C2/m", "property": "magnetic moments under pressure", "method": {"name": "r²SCAN, from cells of slightly less and more volume with the shape and atoms relaxed, at 0 K", "program": "dft", "known_error": "In our tests of r²SCAN on three strongly magnetic metals, the net moment's fall with pressure was within 12% of the measured one in two of them, but three times too small in YFe₂, and in 29 crystals whose d ln m/d ln V was 1 or more, another meta-GGA found no magnetic order in half, and typically differed by a factor of two in the rest."}, "caution": "The crystal's structure or ground state is in some doubt; see the notes after the results.", "structure": {"cell": {"a": 20.331, "b": 5.54, "c": 7.784, "beta": 106.71}, "sites": [["Sr", "4i", 0.0952, 0, 0.442], ["Sr", "4i", 0.167, 0, 0.964], ["Sr", "4i", 0.2909, 0, 0.6802], ["Sr", "4i", 0.4646, 0, 0.2004], ["Cu", "2a", 0, 0, 0], ["Ga", "4i", 0.3148, 0, 0.2881]], "relaxed_in": "r²SCAN", "starting_structure": "a calculated one from the Alexandria database"}, "values": {"log_moment_slope_with_log_volume": null, "hydrostatic_bulk_modulus_GPa": 17.6}, "ground_state": {"method": "r²SCAN", "program": "dft", "energy_above_hull_meV_per_atom": null, "magnetic_order": "antiferromagnetic"}, "notes_on_the_results": {"notes": ["With 2% less and more volume (steps of 0.02 in ln V), and the shape and atoms relaxed, in the same magnetic order, the pressure changes by +0.37 and −0.34 GPa, which is a bulk modulus of 17.6 GPa. Each 1% of volume changes a by 0.51%, b by 0.18% and c by 0.25%, and the angles too.", "The remaining notes are on the crystal's structure and ground state.", "Only some starts reach its moments, and DFT often gives such a metal moments that the real one lacks, so this one's may not be real."]}, "run_times": {"this_property": ["r²SCAN relaxation in a fixed cell, 9 runs (11 atoms, 243 k-points, spin-polarised): from 2.6 min (1 step) to 7.9 min (3 steps) on 16 vCPUs (Intel Xeon), summing to 47 min."]}}